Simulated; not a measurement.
{"formula": "Bi4S3", "space_group": "R-3m", "property": "relaxed structure and formation energy", "method": {"name": "r²SCAN+rVV10", "program": "dft", "known_error": "On layered crystals in our tests, it missed measured formation enthalpies by 0.08 eV per atom and volumes by 1.9% on average. Its competing phases and elements may have used any of our builds. Put on one zero, their energies agreed within 0.13 meV per atom in nine of ten, but about one magnetic run in fifty ended in another state."}, "notes": ["The hull is built from a list of measured and predicted phases of these elements, in the same method. Most of those were relaxed by a learned potential and then loosely by DFT, which in a few left the potential's cell as it was.", "Without spin–orbit coupling, which lowers free atoms of Tl, Pb, Bi and Po, the cohesive energy is too high.", "The states at the Fermi level are averaged over about 0.1 eV.", "A label such as Bi1 counts that element's sites, in the structure's order.", "The formation energy is relative to rhombohedral Bi and orthorhombic S₈."], "caution": "Some of these results are doubtful; see the notes after them.", "values": {"formation_energy_eV_per_atom": -0.282, "energy_above_hull_meV_per_atom": 42, "cohesive_energy_eV_per_atom": 3.06, "band_gap_eV": 0.0, "states_at_fermi_level_per_eV_per_atom": 0.12, "unenhanced_sommerfeld_coefficient_mJ_per_K2_per_mol_of_atoms": 0.29, "density_g_per_cm3": 7.76, "volume_Å3_per_atom": 28.49, "magnetic_order": "none", "formation_energy_with_spin_orbit_eV_per_atom": -0.224, "band_gap_with_spin_orbit_eV": 0.0, "states_at_fermi_level_with_spin_orbit_per_eV_per_atom": 0.07, "dimensions_of_bonding": 2, "is_polar": false, "nearest_neighbours_Å": {"Bi–S": 2.77, "Bi–Bi": 3.0}, "neighbours": {"Bi1": "3 Bi at 3.00 Å [trigonal pyramid]", "Bi2": "6 S (3 at 2.77 and 3 at 2.98 Å) [BiS₆ octahedron, angles 87 to 97°]", "S1": "6 Bi at 2.98 Å", "S2": "3 Bi at 2.77 Å"}, "lowest_mixture_of_other_formulas": [{"formula": "Bi2S3", "space_group": "Pnma", "share_of_atoms": 0.714, "formation_energy_eV_per_atom": -0.454, "structure_is_from": "the Materials Project"}, {"formula": "Bi", "share_of_atoms": 0.286}], "energy_above_that_mixture_meV_per_atom": 42}, "measured": ["Measured: density 7.97 g/cm³ (ikunolite).", "Measured: density 7.97 g/cm³ (ikunolite, natural mineral, about 8% of S replaced by Se, X-ray cell).", "Measured: volume 27.83 Å³/atom (diffraction)."], "structure": {"cell": {"a": 4.163, "c": 39.859}, "sites": [["Bi", "6c", 0, 0, 0.1442], ["Bi", "6c", 0, 0, 0.2892], ["S", "3a", 0, 0, 0], ["S", "6c", 0, 0, 0.412]], "relaxed_in": "r²SCAN+rVV10", "before_relaxation": {"source": "a calculated one from the Open Quantum Materials Database", "space_group": "R-3m", "cell": {"a": 4.216, "c": 39.713}, "sites": [["Bi", "6c", 0, 0, 0.1437], ["Bi", "6c", 0, 0, 0.2885], ["S", "3a", 0, 0, 0], ["S", "6c", 0, 0, 0.4133]]}}, "notes_on_the_results": {"notes": ["DFT reaches this structure both by itself and after a learned potential has taken the relaxation's first steps. No distortion of lower symmetry was looked for, except any that an order of spins or orbitals brings, so the crystal may be unstable against one.", "The values with spin–orbit coupling rest on a further run, with no atom moved. All the others leave it out. In our tests on four compounds of Pb, formation energies lay 0.12 eV per atom below measured enthalpies on average without the coupling, and 0.03 below with it. The coupling's change in the states at the Fermi level is only rough, above all near a band's edge, since its tetrahedra aren't corrected for the bands' curvature. The states vary steeply with energy near the Fermi level, so their average can be far from the density at that level itself.", "Through its 6 S, Bi2 shares edges with 9 Bi, and corners with 3 Bi (Bi–S–Bi 180°).", "The strongest bonds, judged by their lengths, form layers, and the shortest contact between those is Bi–S at 3.55 Å.", "Learned potentials relaxed some other structures of this formula and put them higher, and DFT didn't calculate them, so one may still be lower.", "No moments survive from a start with parallel spins.", "It has no gap, as the valence and conduction bands overlap, by at least 0.36 eV.", "With spin–orbit coupling it has no gap, as the valence and conduction bands overlap by at least 0.54 eV. Without it there is none, as they overlap by at least 0.36 eV. The two overlaps come from different k-points, so a change in them needn't all be the coupling's."]}, "run_times": {"relaxation_and_ground_state": ["The learned potential PET-MAD, first guess at the structure, which DFT may not use (7 atoms): 13 s on 4 vCPUs (Intel Xeon).", "r²SCAN+rVV10 single point, 4 runs (7 atoms): from 4 s (196 k-points, light settings) to 7 s (64 k-points, spin-polarised) on 4 vCPUs, summing to 23 s.", "r²SCAN+rVV10 relaxation, 5 runs (7 atoms): from 8 s (196 k-points, 2 steps) to 31 s (100 k-points, 6 steps) on 4 vCPUs, summing to 86 s.", "r²SCAN+rVV10 single point with band energies, 3 runs (7 atoms, 256 k-points): from 14 s (bands at 41 k-points) to 22 s (bands at 111 k-points) on 4 vCPUs (Intel Xeon), summing to 50 s.", "r²SCAN+rVV10 single point with band energies (7 atoms, 256 k-points, bands at 439 k-points): 3 s on one H100 GPU.", "r²SCAN+rVV10 single point with density of states (7 atoms, 98 k-points, 784-point k-mesh for the density of states): 21 s on 4 vCPUs (Intel Xeon Platinum 8375C).", "r²SCAN+rVV10+SOC single point with density of states (7 atoms, 98 k-points, 784-point k-mesh for the density of states): 12 s on 16 vCPUs (Intel Xeon).", "r²SCAN+rVV10+SOC single point with band energies (7 atoms, 98 k-points, bands at 10 k-points): 19 s on 4 vCPUs (Intel Xeon).", "Together these used 17 vCPU-minutes and 3 s of an H100."]}}